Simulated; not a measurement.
{"material": "amorphous Zr₅₂Hf₂₇Sr₂₁ oxynitride with 16% N", "family": "amorphous high-κ oxides", "design": {"base": "Zr", "second": "Sr", "second_percent": 21, "third": "Hf", "third_percent": 27, "fourth": null, "fourth_percent": 0, "nitrogen": 16}, "nominal_atomic_percent": {"Hf": 10.16, "N": 9.98, "O": 52.39, "Sr": 7.9, "Zr": 19.57}, "method": "One cell of this glass, which learned potentials quenched from the melt and DFT then relaxed. One cell's values scatter about the glass's. Springs kept the hot anions from pairing. So fast a quench leaves more disorder than a real glass has, and the composition may really crystallise or unmix. VASP then calculated the cells in r²SCAN+rVV10 at one k-point, without spin. A cell counts as relaxed if no force is over 0.15 eV/Å. A learned potential proposes how the ions follow a strain or a field, and directions in which it slides are pinned. That can leave one cell's modulus a fifth too high. The moduli are Voigt's averages, an upper bound. Neighbours are counted within 1.32 times the cation's usual distance to its three nearest anions, and their means are over the cations. The mean bond length averages each kind of bond's median. The formation energy is from the elements' crystals and molecules, whose runs had their own cutoff and k-meshes, with no correction. The electrons' responses are plain r²SCAN's. The spectrum is of independent electrons on a finer mesh, with the empty bands raised by HSE06's shift. Tauc's line is fitted where α is 30,000 to 200,000 per cm, and no gap is given where it ends well below the cells' lowest transitions. The index is at 633 nm, from ε∞ in a finite field, with that spectrum's dispersion.", "check_against_measurements": {"summary": "Against measurements on dense films and bulk glasses of oxides and oxynitrides, this method's mean error, and its root-mean-square error in a change, were: density 1% low and 5% (45 cases); Young's modulus 18% low and 21% (29 cases); index 1% high and 3% (34 cases); dielectric constant κ 3% low and 37% (76 cases); Tauc gap 13% low and 23% (31 cases, and 1 with no value). Over amorphous materials of all sorts, they were 1% high and 2% for 50 bond lengths, and 1% high and 13% for 53 coordination numbers. No formation energy or thermal conductivity was compared.", "properties": {"density": {"bar": "met", "least_change_taken_as_resolved": "12%"}, "Young's modulus": {"bar": "missed, with an error in a change of 21% (23% among films), against a bar of 11% and 64% for predicting no change", "least_change_taken_as_resolved": "26%"}, "refractive index": {"bar": "missed, with an error in a change of 4.1% among films, against a bar of 3.5% and 19% for predicting no change", "least_change_taken_as_resolved": "7%"}, "dielectric constant κ": {"bar": "missed, with an error in a change of 37% (45% among films), against a bar of 15% and 90% for predicting no change", "least_change_taken_as_resolved": "57%"}, "Tauc gap": {"bar": "missed, with an error in a change of 23%, against a bar of 9% and 39% for predicting no change", "least_change_taken_as_resolved": "26%"}, "mean bond length": {"bar": "missed, with an error in a change of 2.7% among films, against a bar of 2% and 22% for predicting no change", "least_change_taken_as_resolved": "4%"}, "mean coordination number": {"bar": "missed, with an error in a change of 13% (15% among films), against a bar of 10% and 69% for predicting no change", "least_change_taken_as_resolved": "17%"}}}, "known_limit": "In the comparison with measurements, five of nine films with much La or Zr had a calculated κ of 1.6 to 1.8 times the measured one, though two of LaLuO₃ had a third too little. So a rise in κ that comes from adding either may not be real.", "atoms_in_the_cell": {"Hf": 10, "N": 10, "O": 53, "Sr": 8, "Zr": 20}, "density_g_per_cm3": 6.076, "youngs_modulus_gpa": 107.97, "mean_coordination": 6.105, "mean_bond_length_angstrom": 2.255, "formation_energy_ev_per_atom": -3.275, "bulk_modulus_gpa": 100.551, "shear_modulus_gpa": 40.866, "failures": [], "structure_from_the_learned_potential": {"cubic_cell_side_angstrom": 11.303, "positions_angstrom": {"Hf": [[8.157, 7.304, 0.934], [9.519, 9.782, 3.91], [2.353, 5.348, 10.081], [1.049, 6.366, 5.703], [9.54, 6.007, 4.441], [1.626, 11.187, 5.648], [0.919, 11.008, 9.4], [10.366, 9.725, 0.82], [4.471, 1.603, 6.269], [7.321, 3.739, 5.663]], "N": [[6.429, 2.863, 9.699], [5.51, 3.278, 6.458], [9.689, 8.026, 11.092], [10.643, 2.48, 1.121], [1.042, 8.917, 9.475], [3.903, 6.539, 11.152], [6.149, 9.316, 5.351], [0.31, 11.035, 7.401], [3.198, 10.064, 7.033], [8.177, 1.839, 5.945]], "O": [[3.391, 4.025, 8.958], [5.541, 0.137, 10.214], [4.235, 2.129, 0.261], [4.901, 4.687, 2.522], [11.019, 2.903, 6.92], [10.53, 4.111, 4.075], [8.108, 3.907, 7.615], [1.889, 4.076, 0.233], [9.425, 8.662, 8.261], [10.55, 10.751, 2.546], [0.024, 1.183, 4.929], [3.745, 9.26, 1.109], [3.861, 1.259, 8.164], [3.754, 8.86, 9.648], [7.802, 5.708, 5.423], [9.426, 8.03, 5.112], [8.878, 5.948, 2.478], [0.937, 6.67, 10.906], [1.953, 4.616, 5.657], [9.475, 3.516, 9.752], [0.273, 9.74, 4.934], [2.843, 11.17, 10.051], [6.004, 9.014, 8.484], [4.207, 7.939, 3.54], [6.09, 0.402, 7.315], [6.741, 8.301, 11.119], [10.485, 10.891, 10.501], [2.874, 7.402, 5.971], [1.701, 3.135, 2.937], [9.122, 10.552, 5.923], [2.601, 1.743, 5.466], [2.252, 6.898, 1.889], [7.959, 11.019, 3.597], [0.538, 7.713, 7.18], [10.525, 5.619, 6.291], [5.519, 0.321, 1.661], [6.245, 6.06, 8.759], [8.32, 0.629, 0.146], [0.907, 9.237, 0.957], [7.14, 3.006, 1.303], [7.595, 5.454, 0.154], [8.978, 0.969, 8.509], [2.409, 0.689, 1.657], [0.718, 1.613, 10.268], [3.188, 6.637, 8.578], [0.612, 5.369, 8.814], [0.252, 6.728, 3.971], [9.192, 6.022, 8.886], [2.996, 10.406, 4.395], [7.487, 3.644, 3.707], [5.41, 0.902, 4.661], [8.778, 8.823, 2.221], [6.34, 6.883, 2.048]], "Sr": [[7.525, 7.613, 6.937], [4.06, 5.219, 6.911], [7.997, 10.008, 9.717], [9.148, 1.919, 2.986], [4.156, 2.293, 2.898], [1.717, 8.862, 3.109], [0.33, 5.351, 1.793], [6.138, 9.399, 2.553]], "Zr": [[7.32, 1.935, 8.004], [2.395, 8.341, 7.954], [4.576, 10.533, 8.612], [4.376, 2.502, 9.631], [9.974, 1.784, 10.7], [1.312, 2.295, 0.955], [10.036, 1.181, 6.629], [2.337, 8.201, 11.229], [6.528, 1.463, 0.297], [6.935, 4.791, 2.181], [4.157, 9.0, 5.262], [10.778, 7.357, 9.507], [10.348, 4.467, 8.029], [7.624, 4.748, 9.572], [4.199, 6.531, 2.002], [0.858, 3.113, 4.739], [10.564, 9.276, 6.77], [5.325, 7.493, 9.901], [6.997, 11.161, 5.378], [3.816, 11.185, 0.556]]}}, "structure_relaxed_by_dft": {"cubic_cell_side_angstrom": 11.313, "positions_angstrom": {"Hf": [[8.171, 7.31, 0.946], [9.52, 9.802, 3.908], [2.35, 5.354, 10.091], [1.053, 6.372, 5.718], [9.558, 6.012, 4.45], [1.634, 11.191, 5.636], [0.912, 11.01, 9.403], [10.361, 9.739, 0.834], [4.475, 1.604, 6.284], [7.316, 3.748, 5.67]], "N": [[6.449, 2.857, 9.716], [5.503, 3.291, 6.461], [9.698, 8.038, 11.105], [10.645, 2.487, 1.12], [1.057, 8.923, 9.491], [3.902, 6.56, 11.152], [6.157, 9.333, 5.353], [0.311, 11.026, 7.398], [3.2, 10.093, 7.024], [8.187, 1.838, 5.973]], "O": [[3.408, 4.041, 8.98], [5.523, 0.139, 10.237], [4.249, 2.134, 0.272], [4.906, 4.676, 2.496], [11.038, 2.898, 6.926], [10.533, 4.113, 4.088], [8.099, 3.926, 7.621], [1.888, 4.079, 0.233], [9.441, 8.67, 8.27], [10.57, 10.766, 2.562], [0.029, 1.181, 4.933], [3.735, 9.268, 1.101], [3.865, 1.264, 8.183], [3.764, 8.872, 9.623], [7.824, 5.717, 5.435], [9.445, 8.044, 5.122], [8.881, 5.96, 2.49], [0.94, 6.677, 10.922], [1.957, 4.623, 5.661], [9.47, 3.504, 9.745], [0.285, 9.748, 4.935], [2.834, 11.164, 10.059], [6.032, 9.029, 8.501], [4.219, 7.959, 3.532], [6.098, 0.419, 7.326], [6.749, 8.333, 11.156], [10.502, 10.896, 10.517], [2.872, 7.422, 5.973], [1.69, 3.13, 2.937], [9.127, 10.569, 5.917], [2.606, 1.744, 5.472], [2.251, 6.876, 1.906], [7.96, 11.04, 3.592], [0.53, 7.716, 7.199], [10.539, 5.621, 6.296], [5.519, 0.317, 1.667], [6.243, 6.076, 8.773], [8.324, 0.602, 0.133], [0.889, 9.224, 0.964], [7.199, 2.996, 1.296], [7.605, 5.465, 0.153], [9.012, 0.959, 8.518], [2.404, 0.692, 1.64], [0.704, 1.609, 10.269], [3.148, 6.649, 8.592], [0.603, 5.362, 8.828], [0.252, 6.742, 3.985], [9.202, 6.023, 8.899], [3.001, 10.432, 4.371], [7.484, 3.658, 3.714], [5.413, 0.909, 4.668], [8.798, 8.83, 2.226], [6.344, 6.882, 2.047]], "Sr": [[7.529, 7.616, 6.95], [4.063, 5.231, 6.942], [8.014, 10.003, 9.723], [9.152, 1.941, 3.002], [4.141, 2.281, 2.91], [1.724, 8.852, 3.109], [0.336, 5.353, 1.801], [6.14, 9.399, 2.55]], "Zr": [[7.362, 1.944, 8.016], [2.398, 8.364, 7.948], [4.588, 10.551, 8.62], [4.387, 2.511, 9.652], [9.978, 1.773, 10.706], [1.307, 2.298, 0.946], [10.07, 1.167, 6.635], [2.333, 8.221, 11.222], [6.542, 1.459, 0.311], [6.943, 4.794, 2.171], [4.166, 9.023, 5.251], [10.79, 7.356, 9.514], [10.354, 4.466, 8.028], [7.628, 4.76, 9.585], [4.198, 6.53, 1.999], [0.869, 3.109, 4.756], [10.56, 9.269, 6.751], [5.346, 7.52, 9.921], [7.005, 11.191, 5.381], [3.819, 11.196, 0.552]]}}, "run_times": ["melt and quench on the learned potential PET-MAD-S 1.6 (with VASP's single points, to correct its pressure), 6 runs (98 to 101 atoms): 4,992 to 8,583 s each on 4 vCPUs (AMD EPYC).", "r²SCAN+rVV10 relaxation in VASP, 6 runs (98 to 101 atoms): 313 to 999 s each on 16 vCPUs (AMD EPYC, Intel Xeon).", "r²SCAN response to a field in VASP, 4 runs (98 to 101 atoms): 2,178 to 3,670 s each on 16 vCPUs (AMD EPYC).", "r²SCAN+rVV10 force constants in VASP, 4 runs (98 to 101 atoms): 553 to 1,281 s each on 16 vCPUs (AMD EPYC, Intel Xeon).", "r²SCAN+rVV10 elastic constants in VASP, 6 runs (98 to 101 atoms): 1,154 to 1,840 s each on 16 vCPUs (AMD EPYC).", "HSE06 levels in VASP, 4 runs (98 to 101 atoms): 305 to 431 s each on 16 vCPUs (AMD EPYC, Intel Xeon).", "r²SCAN optical spectrum in VASP, 4 runs (98 to 101 atoms): 641 to 1,340 s each on 16 vCPUs (AMD EPYC, Intel Xeon)."]}